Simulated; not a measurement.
{"formula": "La2O2(O2)", "space_group": "C2/m", "property": "surface energy and band edges", "of": {"face": "(2 0 1)", "termination": "O, with La at 0.57 Å beneath it as cut"}, "method": {"name": "r²SCAN on a slab, with HSE06 for the band edges that are marked so", "program": "dft", "known_error": "In our tests on ten faces, ionisation energies were on average 0.4 eV off in HSE06 and 0.8 in r²SCAN, and up to 1.1 and 1.7 too low (MgO), and seven faces' affinities 0.3 and 0.4 eV off on average, and up to 0.9 and 1.2; the surface energy is untested."}, "notes": ["The band edges are the crystal's own, and leave out the face's states in the gap.", "The cut breaks 18.4 La–O (2.41 to 2.69 Å) bonds per nm², for the two new faces together.", "The slab is bare and stoichiometric. A learned potential (PET-OMat) chose its cut and starting positions, from which r²SCAN relaxed it, with its middle held. A reconstruction may have been missed.", "The remaining notes are on the crystal's structure and ground state.", "The gap in r²SCAN is typically 20 to 30% too narrow, by our tests."], "structure": {"cell": {"a": 6.811, "b": 4.126, "c": 6.684, "beta": 97.84}, "sites": [["La", "4i", 0.2009, 0, 0.2312], ["O", "4i", 0.1533, 0, 0.8614], ["O", "4i", 0.4271, 0, 0.5728]], "relaxed_in": "r²SCAN", "starting_structure": "a calculated one from the Open Quantum Materials Database", "slab": {"atoms": 42, "thickness_A": 20.0, "surface_cell": {"a": 4.13, "b": 8.17, "gamma": 75.4}}}, "values": {"surface_energy_J_per_m2": 0.83, "ionisation_energy_eV": 4.94, "electron_affinity_eV": 0.98, "ionisation_energy_hse06_eV": 5.75, "electron_affinity_hse06_eV": 0.47, "gap_at_face_eV": 3.52, "filled_surface_states_above_valence_top_eV": 0.43, "tensile_surface_stress_averaged_over_directions_N_per_m": 1.6, "outer_atoms_move_out_from_slab_middle_A": {"O": -0.19}}, "ground_state": {"method": "r²SCAN", "program": "dft", "energy_above_hull_meV_per_atom": 0, "magnetic_order": "none"}, "run_times": {"this_property": ["The learned potential PET-OMat, first guess at the structure, which DFT may not use (6 atoms): 7 s on 4 vCPUs (AMD EPYC).", "The learned potential PET-OMat, screening and relaxations of candidate slabs, 3 runs (at most 128 atoms): from 25 s (1 face) to 2.4 min (12 faces) on 16 vCPUs (Intel Xeon), summing to 3.3 min.", "r²SCAN relaxation in a fixed cell, 5 runs (cell with vacuum): from 11 s (18 atoms, 25 k-points, 5 steps) to 23 s (42 atoms, 15 k-points, 5 steps) on 16 vCPUs (AMD EPYC), summing to 80 s.", "r²SCAN relaxation in a fixed cell (12 atoms, 25 k-points, cell with vacuum, 5 steps): 12 s on 4 vCPUs (AMD EPYC).", "r²SCAN single point, 3 runs (cell with vacuum): from 14 s (30 atoms, 18 k-points) to 20 s (42 atoms, 18 k-points) on 16 vCPUs (AMD EPYC), summing to 51 s.", "r²SCAN single point, 9 runs: from 7 s (6 atoms, 144 k-points) to 35 s (30 atoms, 15 k-points, cell with vacuum) on 4 vCPUs (AMD EPYC), summing to 2.4 min.", "r²SCAN single point with band energies, 3 runs (cell with vacuum): from 20 s (18 atoms, 36 k-points, bands at 34 k-points) to 40 s (42 atoms, 15 k-points, bands at 32 k-points) on 16 vCPUs (AMD EPYC), summing to 1.7 min.", "r²SCAN single point with band energies, 2 runs (6 atoms, bands at 1 k-point): 5 s (64 k-points) and 5 s (75 k-points) on 4 vCPUs (AMD EPYC).", "HSE06 single point with band energies (6 atoms, 64 k-points, bands at 7 k-points): 9 s on 16 vCPUs (AMD EPYC).", "HSE06 single point, 3 runs (cell with vacuum): from 50 s (12 atoms, 16 k-points) to 7.6 min (30 atoms, 8 k-points) on 16 vCPUs (AMD EPYC), summing to 14 min.", "Together these used 5.8 vCPU-hours.", "These runs were for 3 cuts of its faces together."]}}